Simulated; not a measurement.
{"material": "amorphous Hf₅₂Nb₂₃Al₁₄La₁₁ oxide", "nominal_atomic_percent": {"Al": 4.68, "Hf": 17.39, "La": 3.68, "Nb": 7.69, "O": 66.56}, "how_its_cells_were_made": "The learned potential PET-MAD-S 1.6 cooled 6 melts of about 100 atoms (starting temperature 4100 to 4400 K) at 91 to 97 K/ps, with its pressure corrected to DFT's, to 45% of their starting temperature, and then to 300 K in a few ps. VASP, in r²SCAN+rVV10 without spin, then relaxed each glass's atoms and volume at 0 K. Springs kept the hot anions from pairing. So fast a quench leaves more disorder than a real glass has, and the composition may really crystallise or unmix.", "cell": "Number 3 of 6. One cell's values scatter about the glass's.", "atoms_in_the_cell": {"Al": 5, "Hf": 17, "La": 4, "Nb": 7, "O": 65}, "structure": {"method": "A learned potential's quench, last relaxed in r²SCAN+rVV10 by our DFT code.", "cubic_cell_side_angstrom": 10.781, "positions_angstrom": {"Al": [[1.22, 1.84, 2.5], [3.61, 3.06, 4.17], [8.69, 1.42, 2.32], [8.41, 6.68, 1.02], [7.75, 3.64, 0.42]], "Hf": [[2.43, 10.65, 5.04], [8.26, 1.77, 7.71], [0.38, 10.74, 8.27], [7.54, 7.5, 6.15], [0.4, 2.98, 10.02], [6.41, 0.64, 0.32], [3.06, 4.41, 1.34], [2.39, 4.88, 8.43], [0.62, 7.69, 7.12], [0.9, 6.81, 10.68], [7.99, 9.3, 2.91], [5.55, 3.01, 9.01], [5.3, 1.29, 6.0], [1.0, 2.64, 6.12], [3.19, 1.3, 0.36], [5.63, 4.87, 6.44], [8.35, 9.13, 9.38]], "La": [[8.94, 5.28, 8.53], [5.59, 6.53, 9.84], [2.52, 6.62, 4.0], [6.06, 5.48, 2.98]], "Nb": [[9.65, 10.44, 5.31], [0.22, 10.12, 1.04], [4.27, 8.32, 6.51], [3.13, 8.84, 9.79], [10.21, 5.56, 4.99], [4.51, 9.12, 2.34], [10.02, 4.45, 2.19]], "O": [[1.63, 0.68, 6.78], [4.2, 10.29, 6.19], [4.48, 4.71, 8.31], [3.03, 2.49, 2.29], [5.26, 3.3, 5.08], [7.68, 8.68, 7.67], [10.53, 7.2, 8.94], [6.68, 9.72, 10.12], [4.67, 0.08, 1.29], [1.67, 8.72, 0.39], [0.77, 4.97, 9.77], [6.94, 4.38, 9.85], [1.43, 3.14, 8.07], [0.43, 10.06, 4.54], [4.61, 1.93, 7.67], [8.01, 7.15, 10.18], [2.42, 8.51, 5.92], [2.63, 3.22, 10.42], [4.17, 6.4, 6.02], [4.98, 2.16, 10.73], [2.54, 3.65, 5.49], [7.87, 5.04, 1.48], [7.43, 7.58, 2.11], [4.45, 8.26, 8.39], [10.38, 1.06, 1.77], [6.78, 5.82, 5.13], [9.51, 3.65, 0.3], [5.84, 8.39, 5.57], [6.04, 9.7, 3.2], [3.04, 9.39, 3.43], [9.38, 6.56, 6.56], [2.7, 6.69, 9.59], [9.24, 3.03, 2.99], [8.55, 8.81, 4.83], [9.11, 0.18, 8.66], [10.23, 3.96, 5.99], [6.75, 6.19, 7.65], [8.67, 0.42, 3.83], [7.19, 0.79, 6.29], [0.46, 7.16, 5.01], [7.34, 2.26, 1.39], [3.78, 4.66, 3.28], [4.81, 5.11, 0.76], [4.35, 8.37, 0.42], [2.0, 6.07, 1.49], [1.22, 1.65, 4.25], [10.26, 9.38, 6.93], [8.99, 5.63, 3.64], [0.63, 4.89, 3.59], [0.97, 1.01, 9.99], [9.64, 2.99, 8.64], [1.5, 5.88, 7.06], [3.81, 1.29, 4.52], [1.61, 9.08, 8.43], [9.95, 1.21, 6.46], [4.61, 7.31, 2.91], [8.01, 10.7, 1.43], [7.06, 1.65, 9.39], [6.93, 3.44, 7.36], [3.42, 10.63, 9.74], [1.88, 0.33, 1.64], [10.04, 9.05, 2.16], [0.82, 3.37, 1.51], [10.23, 9.56, 10.23], [10.11, 6.28, 1.12]]}}, "density": {"method": "The volume that VASP's r²SCAN+rVV10 gave after the learned potential's quench.", "known_error": "It was 4% from the measured density (root mean square) in 45 oxide glasses and dense films.", "g_per_cm3": 7.18}, "thermal_conductivity": {"method": "Calculated by the harmonic theory of Allen and Feldman, in r²SCAN+rVV10 without spin, by our plane-wave PAW DFT code. That relaxed the cell's atoms again at its volume, to 0.003 eV/Å, and found its force constants by perturbation theory, at 500 eV and Γ. They were interpolated to 4×4×4 wavevectors, with the long-ranged forces of the Born charges. A mode's diffusivity sums its couplings to the others by the heat flux, and we gave that sum's delta function a Gaussian's standard deviation of 1.2 meV, which is four spacings of the lower half of the modes. The modes have Bose–Einstein statistics, and the structure is frozen at every temperature. Anharmonicity, the long free paths of sound waves, any electrons' heat and a film's interfaces are left out.", "known_error": "It usually reads low, and it failed its check on films. For about 55 bulk oxide glasses at room temperature, it gave a median 0.8 of the measured value, and 0.65 to 1.1 for eight in ten. About a quarter of those were measured as diffusivities, which we multiplied by our own heat capacities. For 19 oxide and nitride films the median was 0.8 too, but that range was 0.5 to 1.6, and it predicted the changes between one laboratory's films no better than assuming none. In–Zn and In–Ga–Zn oxides read 0.45 to 0.75, and no oxide of Hf or Zr could be checked. Other temperatures are nearly unchecked, and the cold values can be much lower still, as Si₃N₄'s was at 100 K.", "at_300_k_w_per_m_k": 0.799, "along_x_y_and_z_at_300_k_w_per_m_k": [0.771, 0.844, 0.782], "by_temperature_w_per_m_k": {"100 K": 0.385, "150 K": 0.536, "200 K": 0.652, "250 K": 0.737, "300 K": 0.799, "400 K": 0.878, "500 K": 0.923, "600 K": 0.95}}, "dielectric_response": {"method": "Perturbation theory in r²SCAN+rVV10 by our DFT code, on a shifted 2×2×2 mesh, with the ions' part from the harmonic modes at Γ. One soft mode can dominate that part in a cell.", "known_error": "These weren't themselves checked against measurements. In 356 oxide cells both constants were a median 2% above those of a method in VASP, whose static constant erred by about 25% against measured oxides. That one was 1.6 to 1.8 times too high for five of nine films with much La or Zr, and only 0.4 to 0.6 of the four highest measured constants, those of Nb₂O₅, SrTa₂O₆, LaLuO₃ and a bismuth borate.", "electronic_dielectric_constant": 4.25, "static_dielectric_constant": 21.5, "mean_born_charges_e": {"Al": 3.03, "Hf": 5.04, "La": 4.33, "Nb": 5.64, "O": -2.43}}, "run_times": ["r²SCAN+rVV10 relaxation, perturbation theory with a field and Allen–Feldman sums in our DFT code (98 atoms): 709 s on 16 vCPUs (AMD EPYC)."]}